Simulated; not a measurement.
{"formula": "La2ScZn", "space_group": "Imm2", "property": "plasma frequency and Fermi velocity", "method": {"name": "r²SCAN", "program": "The DFT code and BoltzTraP2 26.3.1", "known_error": "In our tests on 28 metals, its plasma frequencies missed the measured ones by 13% in the median and were mostly too high, most of all in the magnets Fe and FeSn, at 1.7 and 2.6 times the measured."}, "notes": ["BoltzTraP2 interpolated the bands from 2017 irreducible k-points. The sums over the Fermi surface are at 300 K, without spin–orbit coupling. The plasma frequency is Drude's, unscreened. All electrons are taken to have one mean free path λ, which isn't calculated. Correlations that make electrons heavier are left out.", "These are the figures of the magnetic order that is given, and can change much with that order."], "caution": "The crystal's structure or ground state is in some doubt; see the notes after the results.", "values": {"plasma_frequency_eV": 2.37, "rms_fermi_velocity_1e5_m_per_s": 2.39, "resistivity_times_mean_free_path_1e-16_ohm_m2": 22.4, "lowest_plasma_frequency_eV": 1.88, "highest_plasma_frequency_eV": 2.76, "resistivity_times_mean_free_path_along_best_axis_1e-16_ohm_m2": 16.9, "resistivity_times_mean_free_path_along_worst_axis_1e-16_ohm_m2": 32.1}, "structure": {"cell": {"a": 3.689, "b": 5.436, "c": 11.29}, "sites": [["La", "2a", 0, 0, 0], ["La", "2b", 0, 0.5, 0.2077], ["Sc", "2a", 0, 0, 0.4221], ["Zn", "2b", 0, 0.5, 0.7378]], "relaxed_in": "r²SCAN", "starting_structure": "a calculated one from the Alexandria database"}, "ground_state": {"method": "r²SCAN", "program": "dft", "energy_above_hull_meV_per_atom": 56, "magnetic_order": "antiferromagnetic", "kind_of_order_is_decided_in_this_method": false}, "notes_on_the_results": {"notes": ["The plasma frequency is 2.76 eV along a, 2.40 along b and 1.88 along c, with a root mean square of 2.37. On their own k-mesh, these sums have 1.07 states per eV and atom at the Fermi level.", "The resistivity times λ is 16.9 × 10⁻¹⁶ Ω m² along a, 22.9 along b and 32.1 along c, with a harmonic mean of 22.4.", "The remaining notes are on the crystal's structure and ground state.", "The magnetic order is undecided, since the lowest states are too close to rank with confidence. Only some starts reach its moments, and DFT often gives such a metal moments that the real one lacks, so this one's may not be real."]}, "run_times": {"this_property": ["r²SCAN single point with band energies, 8 runs (8 atoms, 972 k-points, spin-polarised): from 1.9 min (bands at 320 k-points) to 2.9 min (bands at 1,008 k-points) on 16 vCPUs, summing to 18 min.", "BoltzTraP2, band interpolation and Boltzmann transport, 4 runs (8 atoms, 14 bands): from 5 s (111 irreducible k-points) to 23 s (2,017 irreducible k-points) on 4 vCPUs (AMD EPYC), summing to 43 s.", "Together these used 4.9 vCPU-hours."]}}